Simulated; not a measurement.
{"formula": "CaLa2Rh", "space_group": "R-3m", "property": "optical response and colour of a metal", "method": {"name": "r²SCAN", "program": "dft", "known_error": "In our tests on 21 metals, its reflectance near 633 nm missed the measured one by 4 percentage points in the median, but by 19 to 28 in copper, TiN and AuAl₂, and in an earlier test by 38 in VN."}, "notes": ["The spectrum is that of independent particles, without local fields or spin–orbit coupling. The free electrons' damping isn't calculated, but taken as 0.1 eV. The transitions between bands are smeared by 0.1 eV, and their lifetimes, which would smooth peaks and dips, are left out.", "A reflectance is a flat surface's at normal incidence, and the colour is that of its mirror reflection in daylight. They and ε are means over polarisations. The film is free-standing and has that mean ε, and the sunlight is AM1.5G. The sphere is far smaller than the wavelength, and a value for a range is a mean over photon energy. The dip is the lowest clear local minimum from 390 to 750 nm, and its place is only rough.", "These are the figures of the magnetic order that is given, and can change much with that order. The plasma energy and colour can be far off if the moments are false. r²SCAN misplaces the f levels of La, so the transitions from or to them are unreliable.", "The lowest plasmon is taken as the first energy at which ε₁ rises through zero with an ε₂ under 2, or under 5 if that zero is sharp. The strongest peak of energy loss can lie far higher. Over 8 eV ε₁ often grazes zero, so the plasmon can be many eV wide, and another zero could have counted. Its energy hasn't been tested against measurement."], "caution": "The crystal's structure or ground state is in some doubt; see the notes after the results.", "structure": {"cell": {"a": 4.124, "c": 30.02}, "sites": [["Ca", "3a", 0, 0, 0], ["La", "6c", 0, 0, 0.2192], ["Rh", "3b", 0, 0, 0.5]], "relaxed_in": "r²SCAN", "starting_structure": "a calculated one from the Alexandria database"}, "values": {"unscreened_plasma_energy_of_free_electrons_eV": 3.04, "least_unscreened_plasma_energy_over_polarisations_eV": 2.75, "polarisation_of_plasmon_and_onset": "across c", "lowest_plasmon_eV": 9.94, "interband_onset_eV": null, "reflectance_percent": {"450 nm": 41, "550 nm": 44, "633 nm": 47, "650 nm": 48}, "permittivity_at_633_nm": {"ε1": -2.0, "ε2": 10}, "dip_in_reflectance": {"wavelength_nm": 460, "reflectance_percent": 41}, "interband_ε2": {"0.5 eV": 72, "0.75 eV": 41, "1 eV": 25, "1.25 eV": 21, "1.5 eV": 16, "2 eV": 10, "3 eV": 9.6, "5 eV": 5.2}, "plasmonic_quality_−ε1/ε2_at_633_nm": 0.2, "colour_CIELAB": {"L*": 73, "a*": 1, "b*": 3, "C*": 3}, "sunlight_absorbed_by_an_opaque_piece_percent": 44, "daylight_through_a_10_nm_film_percent": 40, "width_of_hyperbolic_range_eV": 0.0, "absorption_of_a_small_sphere_in_water_um2_per_um3": {"400 to 700 nm": 24, "700 to 1350 nm": 8.0}, "mean_interband_ε2_from_800_to_2500_nm": 32}, "ground_state": {"method": "r²SCAN", "program": "dft", "energy_above_hull_meV_per_atom": 39, "magnetic_order": "ferromagnetic", "kind_of_order_is_decided_in_this_method": false}, "notes_on_the_results": {"notes": ["The free electrons' plasma energy is 3.04 eV (3.2 across c and 2.8 along c). The plasmon is given for light polarised across c, where the crystal conducts best. That polarisation's ε₁ first rises through zero at 2.63 eV, but with an ε₂ of 9.6 that is too damped to count as a plasmon. The lowest zero that is sharp, or has little loss, is the plasmon at 9.94 eV.", "For light polarised across c, the ε₂ of the transitions between bands is already over 1 at 0.3 eV, the lowest energy that is looked at, so no onset is given. A clear window, in which it stays under 1 just above the plasmon, is looked for only where the plasmon lies under 5 eV.", "At 633 nm, depending on the polarisation, it reflects 49% across c and 44% along c, a contrast of 5 points.", "The absorption of a small sphere of it in water has no strong, clear peak between 0.5 and 5 eV, but rises to 98 μm² per μm³ by 5 eV. The sphere's plasmon needs ε₁ near −3.5 and a small ε₂.", "From 2.77 eV to 3.11 eV, ε₁ is negative for one polarisation and positive for another, and that is the widest of several such stretches. But to count as hyperbolic it has to be larger in size than ε₂ in both, and no such range is 0.05 eV wide. Within that stretch it comes nearest at 2.90 eV, where ε is −1.3 + 11i across c and 1.0 + 8.8i along c.", "The remaining notes are on the crystal's structure and ground state.", "The magnetic order is undecided, since a rougher run with opposed spins, which are slight within the atomic spheres, ended near or below parallel spins and wasn't followed up. DFT often gives a metal weak moments that the real one lacks, so this one's may not be real."]}, "run_times": {"this_property": ["r²SCAN single point with independent-particle optics (4 atoms, 2,000 k-points, 100 bands, k·p interpolation between the k-points, spin-polarised): 2.0 min on 16 vCPUs (Intel Xeon)."]}}